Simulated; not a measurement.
{"formula": "Ti3Se3S", "space_group": "P6_3/m", "property": "relaxed structure and formation energy", "method": {"name": "r²SCAN", "program": "dft", "known_error": "On compounds other than oxides and halides in our tests, it missed measured formation enthalpies by 0.06 eV per atom and volumes by 1.6% on average. Its competing phases and elements may have used any of our builds. Put on one zero, their energies agreed within 0.13 meV per atom in nine of ten, but about one magnetic run in fifty ended in another state."}, "notes": ["A learned potential took the relaxation's first steps, and DFT finished it. No distortion of lower symmetry was looked for, except any that an order of spins or orbitals brings, so the crystal may be unstable against one.", "The hull is built from a list of measured and predicted phases of these elements, in the same method. Most of those were relaxed by a learned potential and then loosely by DFT, which in a few left the potential's cell as it was.", "In our tests the cohesive energies of 22 transition metals missed by 0.4 eV per atom on average, and a compound carries its elements' errors in proportion.", "The states at the Fermi level are averaged over about 0.1 eV.", "Our list of phases has no other structure of this formula, so none was compared."], "values": {"formation_energy_eV_per_atom": -1.468, "energy_above_hull_meV_per_atom": 0, "cohesive_energy_eV_per_atom": 4.98, "band_gap_eV": 0.0, "states_at_fermi_level_per_eV_per_atom": 0.29, "unenhanced_sommerfeld_coefficient_mJ_per_K2_per_mol_of_atoms": 0.67, "density_g_per_cm3": 4.73, "volume_Å3_per_atom": 20.68, "magnetic_order": "none", "dimensions_of_bonding": 3, "is_polar": false, "nearest_neighbours_Å": {"Ti–S": 2.51, "Ti–Se": 2.54}, "neighbours": {"Ti": "2 S at 2.51 Å, 4 Se (2 at 2.54, 1 at 2.55 and 1 at 2.63 Å) and 4 Ti (2 at 3.12 and 2 at 3.27 Å) [TiS₂Se₄ octahedron, angles 84 to 100°]", "Se": "4 Ti (2 at 2.54, 1 at 2.55 and 1 at 2.63 Å)", "S": "6 Ti at 2.51 Å"}, "lowest_mixture_of_other_formulas": [{"formula": "Ti2Se3", "space_group": "P2_1/m", "share_of_atoms": 0.714, "formation_energy_eV_per_atom": -1.359, "structure_is_from": "OQMD"}, {"formula": "TiS", "space_group": "P-6m2", "share_of_atoms": 0.286, "formation_energy_eV_per_atom": -1.651, "structure_is_from": "the Materials Project"}], "energy_above_that_mixture_meV_per_atom": -26}, "structure": {"cell": {"a": 9.787, "c": 3.49}, "sites": [["Ti", "6h", 0.4954, 0.1389, 0.25], ["Se", "6h", 0.3499, 0.3036, 0.25], ["S", "2c", "1/3", "2/3", 0.25]], "relaxed_in": "r²SCAN", "before_relaxation": {"source": "a calculated one, made by putting other elements into a structure from the Materials Project or the Crystallography Open Database and relaxing it with the learned potential PET-OMat", "space_group": "P6_3/m", "cell": {"a": 9.82, "c": 3.48}, "sites": [["Ti", "6h", 0.496, 0.1381, 0.25], ["Se", "6h", 0.3487, 0.3011, 0.25], ["S", "2c", "1/3", "2/3", 0.25]]}}, "notes_on_the_results": {"notes": ["Through its 4 Se and 2 S, Ti shares faces with 2 Ti, edges with 4 Ti, and corners with 8 Ti (Ti–Se/S–Ti 129 to 138°).", "The formation energy is relative to ω-Ti (lower in r²SCAN than its usual form), trigonal Se and orthorhombic S₈.", "The relaxed crystal is itself among the listed phases, one from our own calculations.", "No lower state came from starting with parallel spins.", "It has no gap, as the valence and conduction bands overlap, by at least 0.41 eV."]}, "run_times": {"relaxation_and_ground_state": ["The learned potential PET-MAD, first guess at the structure, which DFT may not use (14 atoms): 21 s on 4 vCPUs (Intel Xeon).", "r²SCAN single point, 2 runs (14 atoms): 12 s (160 k-points, light settings) and 22 s (63 k-points, spin-polarised) on 4 vCPUs (AMD EPYC).", "r²SCAN single point, 3 runs (14 atoms): from 7 s (160 k-points, spin-polarised, light settings) to 8 s (350 k-points) on 16 vCPUs (AMD EPYC), summing to 23 s.", "r²SCAN relaxation (14 atoms, 176 k-points, 5 steps): 14 s on 16 vCPUs (AMD EPYC).", "r²SCAN single point with band energies, 2 runs (14 atoms, 176 k-points): 14 s (bands at 122 k-points) and 27 s (bands at 320 k-points) on 16 vCPUs (AMD EPYC).", "r²SCAN single point with band energies (14 atoms, 176 k-points, bands at 11 k-points): 16 s on 4 vCPUs (AMD EPYC).", "Together these used 26 vCPU-minutes."]}}